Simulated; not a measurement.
{"formula": "UCo2Ge2", "space_group": "I4/mmm", "property": "relaxed structure and formation energy", "method": {"name": "r²SCAN", "program": "dft", "known_error": "On compounds of Pa to Cm in our tests, with or without rVV10, it missed over 50 measured formation enthalpies by 0.07 to 0.08 eV per atom and 147 volumes by 2.2% on average."}, "notes": ["A learned potential took the relaxation's first steps, and DFT finished it. No distortion of lower symmetry was looked for, except any that an order of spins or orbitals brings, so the crystal may be unstable against one.", "The values with spin–orbit coupling rest on a further run, with no atom moved and the spins started along c. All the others leave it out. With Pa to Cm we haven't tested the coupling's effect on the formation energy against measurement, and it can differ much between functionals and between programs.", "The hull is built from a list of measured and predicted phases of these elements, in the same method. Most of those were relaxed by a learned potential and then loosely by DFT, which in a few left the potential's cell as it was.", "In our tests the cohesive energies of 22 transition metals missed by 0.4 eV per atom on average, and a compound carries its elements' errors in proportion.", "In our tests the cohesive energies of Th to Cm missed by up to 1 eV per atom.", "The states at the Fermi level are averaged over about 0.1 eV.", "r²SCAN puts the magnetic metals Cr, Fe and Co too low in energy beside many of their compounds, so one that has been made can seem unstable, most of all where that element is among its competing phases. In our tests, the formation energies of CoSb, Co₂P, Zr₂Co, HfCo₂, FeGe, FeSi and Cr₃Si lay about 0.1 to 0.2 eV per atom above measured ones, but those of Pt's alloys with Cr or Fe (CrPt₃, FePt, FePt₃ and Fe₃Pt) lay about as far below.", "A partly filled 5f shell has several states in r²SCAN, and a calculation can end in one that is up to 0.1 eV per atom above the lowest, with another gap and another ranking of the magnetic orders. In our tests, r²SCAN's volumes for metals with moments on uranium ran from 4% too small to 7% too large.", "The moments on uranium are the spins alone, without the orbital moment, which opposes the spin and is usually as large or larger. The real moments on uranium, and their order, may be quite different, and in many such metals they vanish.", "Uranium has no stable isotope, so this crystal is radioactive.", "DFT can miss strong correlation in the 5f bands of uranium, so the real states at the Fermi level may be quite different.", "r²SCAN can give a metal moments that are too large, or that the real one lacks, and can choose the wrong order."], "structure": {"cell": {"a": 4.116, "c": 9.454}, "sites": [["U", "2a", 0, 0, 0], ["Co", "4d", 0, 0.5, 0.25], ["Ge", "4e", 0, 0, 0.3677]], "relaxed_in": "r²SCAN", "before_relaxation": {"source": "a measured one from the Crystallography Open Database", "space_group": "I4/mmm", "cell": {"a": 4.008, "c": 9.842}, "sites": [["U", "2a", 0, 0, 0], ["Co", "4d", 0, 0.5, 0.25], ["Ge", "4e", 0, 0, 0.376]]}}, "values": {"formation_energy_eV_per_atom": -0.407, "energy_above_hull_meV_per_atom": 0, "cohesive_energy_eV_per_atom": 4.94, "band_gap_eV": 0.0, "states_at_fermi_level_per_eV_per_atom": 0.49, "unenhanced_sommerfeld_coefficient_mJ_per_K2_per_mol_of_atoms": 1.16, "density_g_per_cm3": 10.39, "volume_Å3_per_atom": 16.02, "magnetic_order": "ferrimagnetic", "kind_of_order_is_decided_in_this_method": true, "net_moment_μB_per_formula_unit": 0.29, "formation_energy_with_spin_orbit_eV_per_atom": -0.411, "band_gap_with_spin_orbit_eV": 0.0, "states_at_fermi_level_with_spin_orbit_per_eV_per_atom": 0.56, "dimensions_of_bonding": 3, "is_polar": false, "nearest_neighbours_Å": {"Co–Ge": 2.34, "U–Co": 3.13}, "neighbours": {"U": "8 Co at 3.13 Å and 8 Ge at 3.17 Å [2 more Ge at 3.48 Å]", "Co": "4 Ge at 2.34 Å, 4 Co at 2.91 Å and 4 U at 3.13 Å", "Ge": "4 Co at 2.34 Å, 1 Ge at 2.50 Å and 4 U at 3.17 Å [1 more U at 3.48 Å]"}, "lowest_mixture_of_other_formulas": [{"formula": "U3Co4Ge7", "space_group": "I4/mmm", "share_of_atoms": 0.7, "formation_energy_eV_per_atom": -0.367, "structure_is_from": "the Materials Project"}, {"formula": "UCoGe", "space_group": "Pnma", "share_of_atoms": 0.15, "formation_energy_eV_per_atom": -0.404, "structure_is_from": "the Materials Project"}, {"formula": "Co", "share_of_atoms": 0.15}], "energy_above_that_mixture_meV_per_atom": -89}, "measured": ["Measured at an unlisted temperature: a = 4.008 Å and c = 9.842 Å (Hickey et al., Journal of Alloys and Compounds 178, 413, 1992; COD 1540087). The relaxed volume is 1.3% larger. In the measured cell, the relaxed fractional coordinates put every atom within 0.09 Å of its measured place.", "The measured magnetic order of its U atoms is antiferromagnetic, k = (0, 0, 1), at low temperature (quoted by Kuznietz et al., Solid State Communications, 1994).", "The measured Néel temperature of its U atoms is 175 K (quoted by Süllow et al., arXiv:cond-mat/9611169, 1996).", "A real order can be non-collinear, or repeat over a longer distance than any of the few arrangements that are calculated.", "Measured: Sommerfeld coefficient 6.8 mJ/(K²·mol of atoms) (LT, ThCr2Si2 type).", "Measured: band gap 0 eV (LT, ThCr2Si2 type, a metal, no gap).", "Measured: volume 15.81 Å³/atom (diffraction)."], "notes_on_the_results": {"notes": ["The formation energy is relative to α-U, ferromagnetic fcc Co (lower in r²SCAN than its usual form) and diamond Ge.", "Another structure of this formula, one from the Materials Project in space group C2/m, lies 64 meV per atom above the crystal.", "The relaxed crystal is itself among the listed phases, one from the Materials Project, and the Materials Project or the COD lists a sample in its space group."]}, "run_times": {"relaxation_and_ground_state": ["r²SCAN single point, 10 runs: from 11 s (5 atoms, 600 k-points, light settings) to 51 s (10 atoms, 300 k-points, spin-polarised, light settings) on 4 vCPUs (AMD EPYC), summing to 5.4 min.", "r²SCAN single point, 3 runs (10 atoms, 300 k-points, spin-polarised, light settings): 21 to 28 s each on 16 vCPUs (AMD EPYC), summing to 75 s.", "r²SCAN relaxation, 2 runs (5 atoms, 512 k-points, spin-polarised): 83 s (5 steps) and 2.0 min (7 steps) on 4 vCPUs (AMD EPYC).", "r²SCAN relaxation, 2 runs (spin-polarised): 44 s (5 atoms, 1,152 k-points, 4 steps) and 3.0 min (10 atoms, 240 k-points, 7 steps) on 16 vCPUs (AMD EPYC).", "r²SCAN single point with band energies (5 atoms, 1,152 k-points, bands at 284 k-points, spin-polarised): 20 s on 16 vCPUs (AMD EPYC).", "r²SCAN single point with density of states (5 atoms, 243 k-points, 1,944-point k-mesh for the density of states, spin-polarised): 25 s on 4 vCPUs (AMD EPYC).", "r²SCAN+SOC single point with density of states (5 atoms, 243 k-points, 1,944-point k-mesh for the density of states): 44 s on 16 vCPUs (AMD EPYC).", "Together these used 2.2 vCPU-hours."]}}